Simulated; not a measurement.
{"formula": "AuSb2As", "space_group": "R-3m", "property": "orbital make-up of the electronic states", "method": {"name": "r²SCAN, with Löwdin's projections of the states", "program": "our DFT code", "known_error": "In our tests on 61 crystals, our DFT code and VASP agreed within 0.05 eV on a centre and 1 point on a share nine times in ten, but another choice of orbitals often changes a share by 10 to 60% of itself, and typically moves a centre by 0.1 eV, or by 0.3 for an early metal's d and 0.7 for a metal's p."}, "notes": ["Our DFT code projects the states on free atoms' orbitals, made orthogonal by Löwdin's method, and our own script averages over energy, so counts and shares are approximate.", "A shell's centre is the mean energy of the middle 80% of its filled states, over all its element's atoms, and its marks are the means around their 10% and 90% points. Its count includes its share of the bonds, so a formally empty shell has one too.", "Energies are from the Fermi level, and states are counted down to −12 eV, or −17 for Sb 5s, Sb 5p, As 4s and As 4p. A shell may have gaps between its marks, so its centre is a mean and needn't be a level. Weight in a distant band can pull a mark far out, and the centre too.", "Densities of states are of both spins, and are converged to about 5%, except beside narrow peaks and in dips. Those at the Fermi level are averaged over about 0.1 eV, so beside a steep edge they take in its tail.", "The rest of the states lies in shells that aren't named, such as most elements' outer s, or in no orbital, as between the atoms. Most metals' empty p shells aren't projected on, so their neighbours' counts and shares take in part of that weight.", "These states are calculated without spin–orbit coupling, which would split Au 5d and Sb 5p."], "structure": {"cell": {"a": 4.019, "c": 20.242}, "sites": [["Au", "3a", 0, 0, 0], ["Sb", "6c", 0, 0, 0.2523], ["As", "3b", 0, 0, 0.5]], "relaxed_in": "r²SCAN", "starting_structure": "a calculated one from the Alexandria database"}, "values": {"filled_shells": {"Au 5d": {"electrons_per_atom": 9.6, "centre_eV": -5.03, "lower_mark_eV": -6.0, "upper_mark_eV": -3.6}, "Sb 5s": {"electrons_per_atom": 1.8, "centre_eV": -9.2, "lower_mark_eV": -12.1, "upper_mark_eV": -3.0}, "Sb 5p": {"electrons_per_atom": 3.2, "centre_eV": -3.52, "lower_mark_eV": -7.9, "upper_mark_eV": -0.6}, "As 4s": {"electrons_per_atom": 1.8, "centre_eV": -10.88, "lower_mark_eV": -13.1, "upper_mark_eV": -5.0}, "As 4p": {"electrons_per_atom": 3.4, "centre_eV": -3.53, "lower_mark_eV": -8.5, "upper_mark_eV": -1.1}}, "states_at_the_fermi_level_per_eV_per_atom": 0.43, "mean_states_per_eV_per_atom_in_ranges_from_the_fermi_level": {"−1.5 to 0 eV": 0.42, "−0.3 to 0 eV": 0.42, "0 to 0.3 eV": 0.42, "0 to 1.5 eV": 0.45}, "shares_at_the_fermi_level_percent": {"Sb 5p": 62, "As 4p": 16, "Au 5d": 6, "Sb 5s": 4, "As 4s": 3, "the rest": 8}, "states_at_the_fermi_level_per_eV_per_atom_of_its_element": {"Au 5d": 0.1, "Sb 5s": 0.038, "Sb 5p": 0.53, "As 4s": 0.054, "As 4p": 0.28}}, "ground_state": {"method": "r²SCAN", "program": "our DFT code", "energy_above_hull_meV_per_atom": 60, "magnetic_order": "none"}, "notes_on_the_results": {"notes": ["Within 1.5 eV of the Fermi level the density of states, per eV and atom and averaged over about 0.1 eV, is highest (0.54) at the lower end of that range. Within 1.5 eV of the Fermi level it is lowest (0.36) at −1.10 eV.", "The remaining notes are on the crystal's structure and ground state.", "Another structure of this formula, one from Alexandria in space group Pmm2, lies 19 meV per atom below the crystal."]}, "run_times": {"this_property": ["Our DFT code, r²SCAN single point with density of states (4 atoms, 10×10×10 k-mesh, 19×19×19 k-mesh for the density of states): 18 s on 16 vCPUs (Intel Xeon)."]}}